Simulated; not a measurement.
{"formula": "TaCoIr", "space_group": "C2/m", "property": "orbital make-up of the electronic states", "method": {"name": "r²SCAN, with Löwdin's projections of the states", "program": "our DFT code", "known_error": "In our tests on 61 crystals, our DFT code and VASP agreed within 0.05 eV on a centre and 1 point on a share nine times in ten, but another choice of orbitals often changes a share by 10 to 60% of itself, and typically moves a centre by 0.1 eV, or by 0.3 for an early metal's d and 0.7 for a metal's p."}, "notes": ["Our DFT code projects the states on free atoms' orbitals, made orthogonal by Löwdin's method, and our own script averages over energy, so counts and shares are approximate.", "A shell's centre is the mean energy of the middle 80% of its filled states, over all its element's atoms, and its marks are the means around their 10% and 90% points. Its count includes its share of the bonds, so a formally empty shell has one too.", "Energies are from the Fermi level, and states are counted down to −12 eV, or −17 for Ta 5d. A shell may have gaps between its marks, so its centre is a mean and needn't be a level. Weight in a distant band can pull a mark far out, and the centre too.", "Densities of states are of both spins, and are converged to about 5%, except beside narrow peaks and in dips. Those at the Fermi level are averaged over about 0.1 eV, so beside a steep edge they take in its tail.", "The rest of the states lies in shells that aren't named, such as most elements' outer s, or in no orbital, as between the atoms. Most metals' empty p shells aren't projected on, so their neighbours' counts and shares take in part of that weight.", "These states are calculated without spin–orbit coupling, which would split Ir 5d and Ta 5d.", "The remaining notes are on the crystal's structure and ground state.", "r²SCAN can give a metal moments that are too large, or that the real one lacks, and can choose the wrong order."], "structure": {"cell": {"a": 8.255, "b": 4.113, "c": 5.283, "beta": 102.45}, "sites": [["Ta", "4i", 0.3578, 0, 0.194], ["Co", "2a", 0, 0, 0], ["Co", "2c", 0, 0, 0.5], ["Ir", "4i", 0.3152, 0, 0.6881]], "relaxed_in": "r²SCAN", "starting_structure": "a calculated one from the Alexandria database"}, "values": {"filled_shells": {"Ta 5d": {"electrons_per_atom": 4.0, "centre_eV": -3.37, "lower_mark_eV": -5.8, "upper_mark_eV": -0.8}, "Co 3d": {"electrons_per_atom": 7.7, "centre_eV": -2.34, "lower_mark_eV": -4.5, "upper_mark_eV": -0.8}, "Ir 5d": {"electrons_per_atom": 7.9, "centre_eV": -3.69, "lower_mark_eV": -5.6, "upper_mark_eV": -1.4}}, "states_at_the_fermi_level_per_eV_per_atom": 0.45, "mean_states_per_eV_per_atom_in_ranges_from_the_fermi_level": {"−1.5 to 0 eV": 0.93, "−0.3 to 0 eV": 0.53, "0 to 0.3 eV": 0.36, "0 to 1.5 eV": 0.59}, "shares_at_the_fermi_level_percent": {"Co 3d": 35, "Ta 5d": 32, "Ir 5d": 16, "the rest": 17}, "states_at_the_fermi_level_per_eV_per_atom_of_its_element": {"Ta 5d": 0.43, "Co 3d": 0.47, "Ir 5d": 0.22}}, "ground_state": {"method": "r²SCAN", "program": "our DFT code", "energy_above_hull_meV_per_atom": 0, "magnetic_order": "ferromagnetic"}, "notes_on_the_results": {"notes": ["Within 1.5 eV of the Fermi level the density of states, per eV and atom and averaged over about 0.1 eV, is highest (1.39) at the lower end of that range. Within 1.5 eV of the Fermi level it is lowest (0.27) at +0.50 eV."]}, "run_times": {"this_property": ["Our DFT code, r²SCAN single point with density of states (6 atoms, 700 k-points, 4,212-point k-mesh for the density of states, spin-polarised): 2.5 min on 16 vCPUs (Intel Xeon)."]}}